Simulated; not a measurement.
{"formula": "C3H6KNO5", "space_group": "P2_1/c", "property": "effective masses", "method": {"name": "r²SCAN+rVV10 without spin–orbit coupling or phonons, as the bare bands' conductivity masses, averaged over each edge's carriers at 300 K", "program": "The DFT code and BoltzTraP2 26.3.1"}, "notes": ["A carrier's mass is the harmonic mean over directions.", "The distance to the next band is the least at one k-point, among the states within 0.1 eV of the edge.", "Values are capped at 50 mₑ. A heavier mass is only rough, and the interpolation's noise can make it far too light.", "Coordinates of k are in the reciprocal axes of the conventional cell.", "The remaining notes are on the crystal's structure and ground state.", "The gap in r²SCAN+rVV10 is typically 20 to 30% too narrow, by our tests."], "caution": "Some of these results are doubtful; see the notes after them.", "structure": {"cell": {"a": 7.407, "b": 12.794, "c": 6.757, "beta": 105.12}, "sites": [["K", "4e", 0.0015, 0.1395, 0.1], ["C", "4e", 0.2983, 0.6715, 0.8908], ["C", "4e", 0.3573, 0.142, 0.5783], ["C", "4e", 0.4959, 0.6851, 0.021], ["O", "4e", 0.0296, 0.5654, 0.8183], ["O", "4e", 0.1936, 0.1769, 0.516], ["O", "4e", 0.2277, 0.7325, 0.7498], ["O", "4e", 0.2742, 0.0132, 0.0443], ["O", "4e", 0.4043, 0.07, 0.7101], ["N", "4e", 0.2066, 0.5894, 0.9381], ["H", "4e", 0.0584, 0.107, 0.6212], ["H", "4e", 0.2635, 0.5379, 0.0524], ["H", "4e", 0.3161, 0.0352, 0.9253], ["H", "4e", 0.3823, 0.5197, 0.638], ["H", "4e", 0.4794, 0.2317, 0.9487], ["H", "4e", 0.4826, 0.1456, 0.3309]], "relaxed_in": "r²SCAN+rVV10", "starting_structure": "a measured one from the Crystallography Open Database"}, "values": {"electron_mass_mₑ": 4.0, "electron_masses_by_direction_mₑ": {"along b": 3.3, "at 11° from [10−1]": 3.6, "at 17° from [101]": 5.7}, "electron_density_of_states_mass_mₑ": 3.6, "effective_density_of_conduction_states_at_300_K_per_cm3": 1.7e+20, "conduction_bottom_at": "Γ", "distance_to_the_next_conduction_band_eV": 0.0, "hole_mass_mₑ": 6.2, "hole_masses_by_direction_mₑ": {"at 6° from a": 2.3, "at 6° from the normal to the ab plane": 27, "along b": "over 50"}, "hole_density_of_states_mass_mₑ": 15, "effective_density_of_valence_states_at_300_K_per_cm3": 1.5e+21, "valence_top_at": "near k = (0.09, 0.11, 0.21)", "distance_to_the_next_valence_band_eV": 0.0}, "ground_state": {"method": "r²SCAN+rVV10", "program": "dft", "energy_above_hull_meV_per_atom": 193, "magnetic_order": "none"}, "notes_on_the_results": {"notes": ["The valence band comes within 0.02 eV of its top at Γ too.", "Holes, whose edge lies at a point near k = (0.09, 0.11, 0.21): 2.27 mₑ at 6° from a, 27.3 at 6° from the normal to the ab plane and 160 along b, with a harmonic mean of 6.19. Their band comes within 0.02 eV of that edge at Γ, where the gap counts as direct. Their density-of-states mass, with all bands and valleys, is 15.0 mₑ. At the edge's own wavevector, the next band lies 0.01 eV lower. Among the states within 0.1 eV of the edge, that vertical distance falls to zero."], "on_the_method": {"known_error": "We have no test on bands as narrow as its electrons' and holes', whose masses depend strongly on the functional, and whose real carriers often hop as small polarons."}}, "run_times": {"this_property": ["r²SCAN+rVV10 single point with band energies, 7 runs (64 atoms, 20 k-points): from 10 s (bands at 1 k-point) to 72 s (bands at 320 k-points) on 16 vCPUs (AMD EPYC), summing to 4.7 min.", "BoltzTraP2, band interpolation and Boltzmann transport (64 atoms, 12 bands, 537 irreducible k-points): 18 s on 4 vCPUs (AMD EPYC).", "Together these used 77 vCPU-minutes."]}}